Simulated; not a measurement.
{"formula": "SiP2O7", "space_group": "P2_1/c", "property": "infrared spectrum", "method": {"name": "r²SCAN, from the harmonic vibrations at Γ and the Born charges", "program": "dft", "known_error": "In our tests of r²SCAN on 200 measured infrared and Raman lines of 41 crystals, half of the frequencies were within 1.6% and nine in ten within 7%, soft ones worst, but no intensity was compared with a measurement."}, "notes": ["By symmetry, the optical modes are 12Ag + 12Bg, seen in Raman spectra alone; and 17Au + 16Bu, seen in infrared spectra alone.", "Only a few kinds of bond are examined in naming a mode's motion, so it may also stretch others.", "The lines are at their harmonic, transverse frequencies. Stability away from Γ wasn't calculated. Intensities are areas, averaged over directions and for a mole of the formula as it's written. A relative one has the largest as 100, and is null where symmetry forbids the line. Brackets give the direction of the field that is absorbed. Only the main shares of the kinetic energy are given.", "The remaining notes are on the crystal's structure and ground state.", "The gap in r²SCAN is typically 20 to 30% too narrow, by our tests."], "caution": "Some of these results are doubtful; see the notes after them.", "structure": {"cell": {"a": 4.307, "b": 7.156, "c": 6.294, "beta": 103.78}, "sites": [["Si", "2a", 0, 0, 0], ["P", "4e", 0.3871, 0.1117, 0.6833], ["O", "2d", 0.5, 0, 0.5], ["O", "4e", 0.1495, 0.5107, 0.2626], ["O", "4e", 0.2359, 0.207, 0.0913], ["O", "4e", 0.3102, 0.6433, 0.639]], "relaxed_in": "r²SCAN", "starting_structure": "a calculated one from the Materials Project"}, "values": {"infrared_active_lines": 33, "strongest_line_cm-1": 1128, "its_intensity_km_per_mol": 1770, "total_intensity_km_per_mol": 10337, "highest_polar_longitudinal_frequency_cm-1": 1309, "lines": [{"frequency_cm-1": 159, "symmetry": "Au (∥ b)", "relative_intensity": 0, "raman_active": false, "kinetic_energy": "O 71%, Si 16%", "motion": "bends P₂O₇ groups"}, {"frequency_cm-1": 161, "symmetry": "Bg", "relative_intensity": null, "raman_active": true, "kinetic_energy": "O 97%", "motion": "turns P₂O₇ groups"}, {"frequency_cm-1": 188, "symmetry": "Ag", "relative_intensity": null, "raman_active": true, "kinetic_energy": "O 81%, P 19%", "motion": "turns P₂O₇ groups"}, {"frequency_cm-1": 193, "symmetry": "Au (∥ b)", "relative_intensity": 0, "raman_active": false, "kinetic_energy": "O 68%, P 25%", "motion": "shifts P₂O₇ groups"}, {"frequency_cm-1": 223, "symmetry": "Bu (⊥ b)", "relative_intensity": 0, "raman_active": false, "kinetic_energy": "O 81%", "motion": "bends P₂O₇ groups"}, {"frequency_cm-1": 242, "symmetry": "Bg", "relative_intensity": null, "raman_active": true, "kinetic_energy": "O 82%, P 18%", "motion": "turns P₂O₇ groups"}, {"frequency_cm-1": 249, "symmetry": "Au (∥ b)", "relative_intensity": 2, "raman_active": false, "kinetic_energy": "O 71%, P 23%"}, {"frequency_cm-1": 267, "symmetry": "Ag", "relative_intensity": null, "raman_active": true, "kinetic_energy": "O 93%", "motion": "turns P₂O₇ groups"}, {"frequency_cm-1": 278, "symmetry": "Bu (⊥ b)", "relative_intensity": 1, "raman_active": false, "kinetic_energy": "O 79%", "motion": "bends P₂O₇ groups"}, {"frequency_cm-1": 297, "symmetry": "Bu (⊥ b)", "relative_intensity": 0, "raman_active": false, "kinetic_energy": "O 95%", "motion": "bends P₂O₇ groups"}, {"frequency_cm-1": 300, "symmetry": "Au (∥ b)", "relative_intensity": 3, "raman_active": false, "kinetic_energy": "O 83%", "motion": "bends P₂O₇ groups"}, {"frequency_cm-1": 329, "symmetry": "Bu (⊥ b)", "relative_intensity": 11, "raman_active": false, "kinetic_energy": "Si 56%, O 42%"}, {"frequency_cm-1": 329, "symmetry": "Bg", "relative_intensity": null, "raman_active": true, "kinetic_energy": "O 91%", "motion": "turns P₂O₇ groups"}, {"frequency_cm-1": 342, "symmetry": "Ag", "relative_intensity": null, "raman_active": true, "kinetic_energy": "O 88%", "motion": "turns P₂O₇ groups"}, {"frequency_cm-1": 353, "symmetry": "Au (∥ b)", "relative_intensity": 9, "raman_active": false, "kinetic_energy": "O 74%"}, {"frequency_cm-1": 372, "symmetry": "Bu (⊥ b)", "relative_intensity": 6, "raman_active": false, "kinetic_energy": "O 71%, P 28%", "motion": "bends P₂O₇ groups"}, {"frequency_cm-1": 374, "symmetry": "Ag", "relative_intensity": null, "raman_active": true, "kinetic_energy": "O 80%, P 20%"}, {"frequency_cm-1": 378, "symmetry": "Au (∥ b)", "relative_intensity": 3, "raman_active": false, "kinetic_energy": "O 79%, Si 20%", "motion": "bends P₂O₇ groups"}, {"frequency_cm-1": 405, "symmetry": "Bu (⊥ b)", "relative_intensity": 21, "raman_active": false, "kinetic_energy": "O 82%", "motion": "bends P₂O₇ groups"}, {"frequency_cm-1": 418, "symmetry": "Au (∥ b)", "relative_intensity": 32, "raman_active": false, "kinetic_energy": "Si 51%, O 46%"}, {"frequency_cm-1": 430, "symmetry": "Au (∥ b)", "relative_intensity": 0, "raman_active": false, "kinetic_energy": "O 53%, Si 38%"}, {"frequency_cm-1": 438, "symmetry": "Bu (⊥ b)", "relative_intensity": 67, "raman_active": false, "kinetic_energy": "O 50%, Si 41%"}, {"frequency_cm-1": 440, "symmetry": "Bg", "relative_intensity": null, "raman_active": true, "kinetic_energy": "O 77%, P 23%", "motion": "bends P₂O₇ groups"}, {"frequency_cm-1": 462, "symmetry": "Ag", "relative_intensity": null, "raman_active": true, "kinetic_energy": "O 76%, P 24%", "motion": "bends P₂O₇ groups"}, {"frequency_cm-1": 463, "symmetry": "Bg", "relative_intensity": null, "raman_active": true, "kinetic_energy": "O 69%, P 31%", "motion": "bends P₂O₇ groups"}, {"frequency_cm-1": 484, "symmetry": "Bu (⊥ b)", "relative_intensity": 41, "raman_active": false, "kinetic_energy": "O 73%, P 19%", "motion": "bends P₂O₇ groups"}, {"frequency_cm-1": 504, "symmetry": "Au (∥ b)", "relative_intensity": 10, "raman_active": false, "kinetic_energy": "O 64%, P 19%, Si 17%", "motion": "bends P₂O₇ groups"}, {"frequency_cm-1": 512, "symmetry": "Bu (⊥ b)", "relative_intensity": 3, "raman_active": false, "kinetic_energy": "O 90%", "motion": "bends P₂O₇ groups"}, {"frequency_cm-1": 527, "symmetry": "Au (∥ b)", "relative_intensity": 0, "raman_active": false, "kinetic_energy": "O 88%", "motion": "bends P₂O₇ groups"}, {"frequency_cm-1": 528, "symmetry": "Ag", "relative_intensity": null, "raman_active": true, "kinetic_energy": "O 98%", "motion": "bends P₂O₇ groups"}, {"frequency_cm-1": 540, "symmetry": "Bg", "relative_intensity": null, "raman_active": true, "kinetic_energy": "O 96%", "motion": "bends P₂O₇ groups"}, {"frequency_cm-1": 551, "symmetry": "Au (∥ b)", "relative_intensity": 1, "raman_active": false, "kinetic_energy": "O 58%, P 28%", "motion": "bends P₂O₇ groups"}, {"frequency_cm-1": 556, "symmetry": "Ag", "relative_intensity": null, "raman_active": true, "kinetic_energy": "O 69%, P 31%", "motion": "bends P₂O₇ groups"}, {"frequency_cm-1": 562, "symmetry": "Bg", "relative_intensity": null, "raman_active": true, "kinetic_energy": "O 68%, P 32%", "motion": "bends P₂O₇ groups"}, {"frequency_cm-1": 584, "symmetry": "Ag", "relative_intensity": null, "raman_active": true, "kinetic_energy": "O 76%, P 24%", "motion": "bends P₂O₇ groups"}, {"frequency_cm-1": 606, "symmetry": "Bg", "relative_intensity": null, "raman_active": true, "kinetic_energy": "O 71%, P 29%", "motion": "bends P₂O₇ groups"}, {"frequency_cm-1": 610, "symmetry": "Bu (⊥ b)", "relative_intensity": 2, "raman_active": false, "kinetic_energy": "O 41%, Si 34%, P 24%", "motion": "bends P₂O₇ groups"}, {"frequency_cm-1": 630, "symmetry": "Bu (⊥ b)", "relative_intensity": 17, "raman_active": false, "kinetic_energy": "Si 54%, O 30%, P 16%", "motion": "stretches Si–O"}, {"frequency_cm-1": 655, "symmetry": "Au (∥ b)", "relative_intensity": 2, "raman_active": false, "kinetic_energy": "O 45%, Si 42%", "motion": "stretches Si–O"}, {"frequency_cm-1": 684, "symmetry": "Au (∥ b)", "relative_intensity": 23, "raman_active": false, "kinetic_energy": "Si 45%, O 38%, P 17%", "motion": "stretches Si–O"}, {"frequency_cm-1": 704, "symmetry": "Ag", "relative_intensity": null, "raman_active": true, "kinetic_energy": "P 71%, O 29%", "motion": "stretches P–O symmetrically"}, {"frequency_cm-1": 743, "symmetry": "Bg", "relative_intensity": null, "raman_active": true, "kinetic_energy": "P 58%, O 42%", "motion": "stretches P–O symmetrically"}, {"frequency_cm-1": 746, "symmetry": "Bu (⊥ b)", "relative_intensity": 12, "raman_active": false, "kinetic_energy": "O 57%, Si 31%", "motion": "bends P₂O₇ groups"}, {"frequency_cm-1": 1011, "symmetry": "Bu (⊥ b)", "relative_intensity": 81, "raman_active": false, "kinetic_energy": "O 83%, P 17%", "motion": "stretches P–O"}, {"frequency_cm-1": 1019, "symmetry": "Au (∥ b)", "relative_intensity": 12, "raman_active": false, "kinetic_energy": "O 85%, P 15%", "motion": "stretches P–O"}, {"frequency_cm-1": 1062, "symmetry": "Ag", "relative_intensity": null, "raman_active": true, "kinetic_energy": "O 61%, P 39%", "motion": "stretches P–O antisymmetrically"}, {"frequency_cm-1": 1068, "symmetry": "Bg", "relative_intensity": null, "raman_active": true, "kinetic_energy": "O 61%, P 39%", "motion": "stretches P–O antisymmetrically"}, {"frequency_cm-1": 1099, "symmetry": "Ag", "relative_intensity": null, "raman_active": true, "kinetic_energy": "O 64%, P 36%", "motion": "stretches P–O antisymmetrically"}, {"frequency_cm-1": 1105, "symmetry": "Au (∥ b)", "relative_intensity": 38, "raman_active": false, "kinetic_energy": "O 67%, P 33%", "motion": "stretches P–O antisymmetrically"}, {"frequency_cm-1": 1119, "symmetry": "Bg", "relative_intensity": null, "raman_active": true, "kinetic_energy": "O 82%, P 18%", "motion": "stretches P–O symmetrically"}, {"frequency_cm-1": 1128, "symmetry": "Bu (⊥ b)", "relative_intensity": 100, "raman_active": false, "kinetic_energy": "O 62%, P 38%", "motion": "stretches P–O antisymmetrically"}, {"frequency_cm-1": 1152, "symmetry": "Au (∥ b)", "relative_intensity": 36, "raman_active": false, "kinetic_energy": "O 77%, P 22%", "motion": "stretches P–O antisymmetrically"}, {"frequency_cm-1": 1168, "symmetry": "Bu (⊥ b)", "relative_intensity": 16, "raman_active": false, "kinetic_energy": "O 92%", "motion": "stretches P–O antisymmetrically"}, {"frequency_cm-1": 1168, "symmetry": "Ag", "relative_intensity": null, "raman_active": true, "kinetic_energy": "O 85%", "motion": "stretches P–O"}, {"frequency_cm-1": 1179, "symmetry": "Au (∥ b)", "relative_intensity": 18, "raman_active": false, "kinetic_energy": "O 78%, P 20%", "motion": "stretches P–O antisymmetrically"}, {"frequency_cm-1": 1181, "symmetry": "Bu (⊥ b)", "relative_intensity": 14, "raman_active": false, "kinetic_energy": "O 60%, P 38%", "motion": "stretches P–O antisymmetrically"}, {"frequency_cm-1": 1294, "symmetry": "Bg", "relative_intensity": null, "raman_active": true, "kinetic_energy": "O 65%, P 35%", "motion": "stretches P–O antisymmetrically"}]}, "ground_state": {"method": "r²SCAN", "program": "dft", "energy_above_hull_meV_per_atom": 63, "magnetic_order": "none"}, "notes_on_the_results": {"notes": ["The second strongest line, at 1011 cm⁻¹, is 81% as strong as the strongest, so a small error could make them change places.", "The Born charges, as means over directions and each element's atoms, are 4.43 for Si, 4.03 for P and −1.78 for O. A line's dipole needn't follow from the mean Born charges, since their principal values run from −3.98 to −0.89 for O.", "The remaining notes are on the crystal's structure and ground state.", "The crystal lies 63 meV per atom above another structure of this formula, a measured one (COD 8103663) in space group P2_1/c too but with its atoms arranged differently."]}, "run_times": {"this_property": ["r²SCAN DFPT Γ-point phonons, permittivity and Born charges with their ground state (20 atoms, 48 k-points, further k-points of its own for the field's response): 45 s on 16 vCPUs (Intel Xeon)."]}}